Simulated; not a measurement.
{"formula": "Sr2Ge", "space_group": "Fm-3m", "property": "band gap", "method": {"name": "HSE06, without phonons or spin–orbit coupling, but for the values that name the coupling", "program": "dft", "known_error": "In our tests on 27 semiconductors to which it gave under 1 eV, HSE06 missed the measured gap by 0.2 eV on average."}, "values": {"band_gap_eV": 0.76, "gap_type": "direct", "valence_top_at": "X", "conduction_bottom_at": "X", "least_direct_gap_eV": 0.76, "band_gap_with_spin_orbit_eV": 0.75}, "structure": {"cell": {"a": 7.646}, "sites": [["Sr", "8c", 0.25, 0.25, 0.25], ["Ge", "4a", 0, 0, 0]], "relaxed_in": "r²SCAN", "starting_structure": "a calculated one from the Alexandria database"}, "ground_state": {"method": "r²SCAN", "program": "dft", "energy_above_hull_meV_per_atom": 7, "band_gap_eV": 0.56, "magnetic_order": "none"}, "notes_on_the_results": {"notes": ["The gap with spin–orbit coupling is HSE06's, less the 0.01 eV that the coupling takes from the gap in r²SCAN on this structure.", "The remaining notes are on the crystal's structure and ground state.", "The crystal lies 7 meV per atom above another structure of this formula, a measured one (COD 1520914) in space group Pnma."]}, "run_times": {"this_property": ["HSE06 single point with band energies (3 atoms, 5×5×5 k-mesh, bands at 3 k-points): 6 s on 16 vCPUs (AMD EPYC).", "r²SCAN+SOC single point with band energies (3 atoms, 5×5×5 k-mesh, with a search for the band edges over many further k-points): 8 s on 4 vCPUs (AMD EPYC).", "Together these used 2.1 vCPU-minutes.", "Of these, the runs added for a study of the band edges with spin–orbit coupling (methods run: r²SCAN+SOC) used 32 vCPU-seconds.", "A calculation may also rest on runs that weren't added for it."]}}